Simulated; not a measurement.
{"formula": "Pd2GaAl", "space_group": "P2_1", "property": "electric field gradients and quadrupole couplings", "method": {"name": "r²SCAN", "program": "our DFT code", "known_error": "In our tests on 74 crystals, 83 quadrupole couplings of various elements lay typically 10% from the measured ones, and within 25% four times in five, though small ones can be far off."}, "notes": ["The gradients are for atoms at rest. Vzz is the tensor's principal value of largest size. A coupling is the size of eQVzz/h, for the isotope's tabulated quadrupole moment Q (Stone, IAEA, INDC(NDS)-0833, 2021). A site's number counts its element's sites in the structure's order."], "caution": "Some of these results are doubtful; see the notes after them.", "structure": {"cell": {"a": 4.878, "b": 4.888, "c": 4.878, "beta": 89.94}, "sites": [["Pd", "2a", 0.1047, 0, 0.1468], ["Pd", "2a", 0.3939, 0.2097, 0.6448], ["Ga", "2a", 0.4029, 0.698, 0.8409], ["Al", "2a", 0.0925, 0.5096, 0.3446]], "relaxed_in": "r²SCAN", "starting_structure": "a calculated one from the Open Quantum Materials Database"}, "values": {"sites": {"Pd1": {"Vzz_1e21_V_per_m2": -0.66, "asymmetry": 0.96, "isotope": "105Pd", "quadrupole_coupling_size_MHz": 10.5, "highest_NQR_line_MHz": 2.79}, "Pd2": {"Vzz_1e21_V_per_m2": 1.15, "asymmetry": 0.52, "isotope": "105Pd", "quadrupole_coupling_size_MHz": 18.3, "highest_NQR_line_MHz": 5.24}, "Ga": {"Vzz_1e21_V_per_m2": -5.31, "asymmetry": 0.2, "isotope": "69Ga", "quadrupole_coupling_size_MHz": 22.0, "highest_NQR_line_MHz": 11.1}, "Al": {"Vzz_1e21_V_per_m2": -1.9, "asymmetry": 0.15, "Vzz_axis": "towards a neighbouring Pd", "isotope": "27Al", "quadrupole_coupling_size_MHz": 6.74, "highest_NQR_line_MHz": 2.01}}}, "ground_state": {"method": "r²SCAN", "program": "our DFT code", "energy_above_hull_meV_per_atom": 2, "magnetic_order": "none"}, "notes_on_the_results": {"notes": ["Among the atoms of Al, Vzz lies along 2 different directions.", "By Löwdin's projections, Al's p orbital along the axis of Vzz holds 0.80 electrons, and the two across it 0.68 each on average. These counts move charge from anions to cations, so they compare only between sites with like neighbours, and to about 0.03 electron. In our tests an imbalance of under 0.2 electron followed the gradient poorly.", "The gradient at Pd1 and Pd2 is what is left of large parts that cancel. In our repeats of gradients over 0.3 × 10²¹ V/m² that passed our other checks, our DFT code's and VASP's sizes differed by over a quarter at 3 of 36 sites of Pd and 12 of 55 of Pt.", "At Pd1, Pd2 and Ga, a coarser mesh of k-points may change the gradient by up to a quarter, or by 0.04 × 10²¹ V/m² where it is small.", "Where the asymmetry is near 1, Vzz's sign and axis say little."]}, "run_times": {"this_property": ["Our DFT code, r²SCAN single point with electric field gradients, 2 runs (8 atoms): 28 s (1,458 k-points) and 55 s (3,380 k-points) on 16 vCPUs (AMD EPYC).", "Our DFT code, r²SCAN single point (8 atoms, 686 k-points): 21 s on 16 vCPUs (AMD EPYC).", "Together these used 28 vCPU-minutes."]}}